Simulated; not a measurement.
{"formula": "Y2W2O9", "space_group": "P2_1/c", "property": "band gap under pressure", "method": {"name": "r²SCAN, from cells of slightly less and more volume with the shape and atoms relaxed, at 0 K", "program": "dft", "known_error": "In our tests of r²SCAN on nine mostly stiff crystals without moments, the gap's dE/d ln V was on average 1.0 eV from the measured one and its dE/dP 7 meV per GPa, though a soft crystal's error per GPa can be many times that."}, "notes": ["The slopes leave out spin–orbit coupling, which can change them.", "The remaining notes are on the crystal's structure and ground state.", "In a wide-gap oxide of Ti, V, Nb, Ta, Mo or W, the gap in r²SCAN is typically 0 to 15% below the measured edge of absorption, by our tests."], "structure": {"cell": {"a": 7.537, "b": 9.627, "c": 9.131, "beta": 108.05}, "sites": [["Y", "4e", 0.2069, 0.0482, 0.4306], ["Y", "4e", 0.2723, 0.0588, 0.8412], ["W", "4e", 0.0768, 0.7223, 0.4633], ["W", "4e", 0.436, 0.7441, 0.2674], ["O", "4e", -0.0022, 0.5916, 0.3175], ["O", "4e", 0.0537, 0.1038, 0.6077], ["O", "4e", 0.0941, 0.2046, 0.9319], ["O", "4e", 0.2358, 0.6336, 0.1455], ["O", "4e", 0.2482, 0.6819, 0.8665], ["O", "4e", 0.2745, 0.6197, 0.5814], ["O", "4e", 0.3923, 0.2114, 0.3351], ["O", "4e", 0.4372, 0.0931, 0.6536], ["O", "4e", 0.4891, 0.1125, 0.0884]], "relaxed_in": "r²SCAN", "starting_structure": "a calculated one from the Alexandria database"}, "values": {"gap_slope_with_pressure_meV_per_GPa": 15.4, "gap_slope_with_log_volume_eV": -2.1, "least_direct_gap_slope_with_log_volume_eV": -2.15, "hydrostatic_bulk_modulus_GPa": 136}, "ground_state": {"method": "r²SCAN", "program": "dft", "energy_above_hull_meV_per_atom": 14, "band_gap_eV": 3.64, "band_gap_with_spin_orbit_eV": 3.62, "magnetic_order": "none"}, "notes_on_the_results": {"notes": ["With 2% less and more volume (steps of 0.02 in ln V), and the shape and atoms relaxed, the pressure changes by +2.87 and −2.58 GPa, which is a bulk modulus of 136 GPa. Each 1% of volume changes a by 0.20%, b by 0.40% and c by 0.39%, and the angles too.", "The r²SCAN gap changes by +43 meV when squeezed and by −41 meV when stretched, so dE/d ln V is −2.10 eV and dE/dP is 15.4 meV per GPa.", "The least direct gap changes by +45 meV when squeezed and by −41 meV when stretched, so its dE/d ln V is −2.15 eV and its dE/dP is 15.8 meV per GPa."]}, "run_times": {"this_property": ["r²SCAN relaxation in a fixed cell, 7 runs (52 atoms, 72 k-points): from 25 s (3 steps) to 2.2 min (7 steps) on 16 vCPUs, summing to 10 min.", "r²SCAN single point with band energies, 3 runs (52 atoms, 20 k-points): from 19 s (bands at 58 k-points) to 57 s (bands at 59 k-points) on 16 vCPUs, summing to 2.0 min.", "Together these used 3.2 vCPU-hours."]}}